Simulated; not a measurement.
{"formula": "Sr5Ge2As", "space_group": "I4/mcm", "property": "magnetic ground state among collinear orders", "method": {"name": "r²SCAN", "program": "dft", "known_error": "On insulators without a U in our tests, it told rightly whether a magnet has a net moment or is an antiferromagnet in 124 of 135, missed measured ordered moments by 0.4 μB on average, and gave an order to 9 of 22 that really have none. Its competing phases and elements may have used any of our builds. Put on one zero, their energies agreed within 0.13 meV per atom in nine of ten, but about one magnetic run in fifty ended in another state."}, "notes": ["The moments are spins alone, and a site's is that within a sphere whose radius is about 0.4 of its atom's shortest bond.", "A label such as Sr2 counts that element's sites, in the structure's order."], "caution": "Some of these results are doubtful; see the notes after them.", "values": {"magnetic_order": "antiferromagnetic", "kind_of_order_is_decided_in_this_method": true, "net_moment_μB_per_formula_unit": 0.0, "site_moments_μB": {"Sr2": [0.04, -0.04], "As": [0.04, -0.04]}, "list_of_orders": [{"order": "the ground state's order (spins opposed in none of the Sr2–Sr2 pairs at 3.71 Å and all at 4.39 Å)", "energy_meV_per_magnetic_atom": -5.1}, {"order": "spins opposed in half of the Sr2–Sr2 pairs at 3.71 Å and half at 4.39 Å", "energy_meV_per_magnetic_atom": -3.9}, {"order": "spins opposed in all of the Sr2–Sr2 pairs at 3.71 Å and all at 4.39 Å", "energy_meV_per_magnetic_atom": -2.8}, {"order": "parallel spins", "energy_meV_per_magnetic_atom": 0}]}, "structure": {"cell": {"a": 8.181, "c": 15.274}, "sites": [["Sr", "4c", 0, 0, 0], ["Sr", "16l", 0.1726, 0.6726, 0.1436], ["Ge", "8h", 0.3849, 0.8849, 0], ["As", "4a", 0, 0, 0.25]], "relaxed_in": "r²SCAN", "starting_structure": "a calculated one from the Alexandria database"}, "ground_state": {"method": "r²SCAN", "program": "dft", "energy_above_hull_meV_per_atom": 23}, "notes_on_the_results": {"notes": ["By their coarse meshes of k-points, the list's energies can be several meV off.", "Spins are parallel out to 4.31 Å, and opposed in all of the Sr2–Sr2 pairs at 4.39 Å and in none of the As–As pairs at 5.78 Å. Each spin is spread over several atoms or lies between them. The spin density's absolute value adds up to 0.91 μB per formula unit, and the moments within atomic spheres, without their signs, to 0.21. The state that counts as parallel spins has a net moment of 0.98 μB per formula unit.", "This is the lowest state found from 14 collinear starts. The list's distances and energies, per magnetic atom, are from rougher runs with fewer k-points, on the structure relaxed from parallel spins. With the full k-points, and relaxed only where that promised a gain, this state lies 5.1 meV per magnetic atom below parallel spins. Relaxing this order promised next to no gain, so its structure is the one to which the parallel start relaxed. Most of the moment lies outside the spheres of the atoms that count as magnetic, so these energies aren't couplings between those atoms' spins. The list leaves out the starts that lost their opposed spins, or that were compared only on other k-points. In the list, the state at 0 is a metal. The atoms that count as magnetic here are 4/5 of the Sr and all of the As."]}}